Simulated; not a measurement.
{"formula": "CuSn2S4", "space_group": "Fd-3m", "property": "Mössbauer parameters", "of": {"nucleus": "119Sn"}, "method": {"name": "r²SCAN", "program": "dft", "known_error": "In our tests its isomer shifts missed 27 measured ones by 0.12 mm/s on average, and its splittings were typically a quarter off, and too large for tin(II)."}, "notes": ["The parameters are for atoms at rest. Velocities are for the γ ray of 23.87 keV. The splitting has the sign of eQVzz, for the excited level's tabulated quadrupole moment Q of −132 mb (Stone, IAEA, INDC(NDS)-0833, 2021).", "The isomer shift is against CaSnO₃ or SnO₂, from the density at the nucleus by a straight line that is fitted to the measured shifts of 27 sites. How well it ranks similar crystals hasn't been tested.", "Spin–orbit coupling is left out, which can move the gradients at and beside Sn. In our tests it moved some heavy elements' by next to nothing, and Bi's in Bi₂Se₃ by over half."], "values": {"sites": {"Sn": {"isomer_shift_mm_per_s": 2.09, "quadrupole_splitting_mm_per_s": 0.08, "Vzz_1e21_V_per_m2": -0.95, "asymmetry": 0, "Vzz_axis": "along ⟨111⟩"}}}, "structure": {"origin_choice": 2, "cell": {"a": 10.589}, "sites": [["Cu", "8a", 0.125, 0.125, 0.125], ["Sn", "16d", 0.5, 0.5, 0.5], ["S", "32e", 0.2503, 0.2503, 0.2503]], "relaxed_in": "r²SCAN", "starting_structure": "a calculated one from the Alexandria database"}, "ground_state": {"method": "r²SCAN", "program": "dft", "energy_above_hull_meV_per_atom": 46, "magnetic_order": "none"}, "notes_on_the_results": {"notes": ["By Löwdin's projections, Sn's valence shell holds 1.41 s and 1.89 p electrons, of which the p orbital along the axis of Vzz holds 0.63 electrons, and the two across it 0.63 each on average. These counts move charge from anions to cations, so they compare only between sites with like neighbours, and to about 0.03 electron. In our tests an imbalance of under 0.2 electron followed the gradient poorly. In a few test crystals an s electron was worth about +3.6 mm/s of shift, and a p electron −0.4."]}, "run_times": {"this_property": ["r²SCAN single point with electric field gradients, 2 runs (14 atoms): 10 s (7×7×7 k-mesh) and 17 s (9×9×9 k-mesh) on 4 vCPUs (AMD EPYC).", "r²SCAN single point (14 atoms, 7×7×7 k-mesh): 16 s on 4 vCPUs (AMD EPYC).", "Together these used 2.9 vCPU-minutes."]}}